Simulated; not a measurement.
{"formula": "CsAg2Sc3Te6", "space_group": "C2/m", "property": "relaxed structure and formation energy", "method": {"name": "r²SCAN+rVV10", "program": "dft"}, "notes": ["A learned potential took the relaxation's first steps, and DFT finished it. No distortion of lower symmetry was looked for, except any that an order of spins or orbitals brings, so the crystal may be unstable against one.", "The values with spin–orbit coupling rest on a further run, with no atom moved. All the others leave it out.", "The hull is built from a list of measured and predicted phases of these elements, in the same method. Most of those were relaxed by a learned potential and then loosely by DFT, which in a few left the potential's cell as it was.", "In our tests the cohesive energies of 22 transition metals missed by 0.4 eV per atom on average, and a compound carries its elements' errors in proportion.", "A label such as Sc1 counts that element's sites, in the structure's order.", "The formation energy is relative to bcc Cs, fcc Ag, hcp Sc (ferromagnetic in r²SCAN+rVV10, unlike the real metal; the moments lower that metal by about 40 meV per Sc atom) and trigonal Te.", "Our list of phases has no other structure of this formula, so none was compared.", "r²SCAN+rVV10 puts Cu's and Ag's filled d levels too high, so such a compound's gap is typically 0.6 to 1.1 eV too narrow, and can close.", "With spin–orbit coupling a gap in r²SCAN+rVV10 is usually too narrow, so it needn't be nearer the real one than the gap without."], "caution": "Some of these results are doubtful; see the notes after them.", "structure": {"cell": {"a": 17.69, "b": 4.208, "c": 10.724, "beta": 111.07}, "sites": [["Cs", "2a", 0, 0, 0], ["Ag", "4i", 0.2887, 0, 0.0856], ["Sc", "2c", 0, 0, 0.5], ["Sc", "4i", 0.2879, 0, 0.363], ["Te", "4i", 0.1456, 0, 0.4397], ["Te", "4i", 0.3008, 0, 0.833], ["Te", "4i", 0.4367, 0, 0.2986]], "relaxed_in": "r²SCAN+rVV10", "before_relaxation": {"source": "a calculated one, made by putting other elements into a structure from the Materials Project or the Crystallography Open Database and relaxing it with the learned potential PET-OMat", "space_group": "C2/m", "cell": {"a": 17.85, "b": 4.275, "c": 10.839, "beta": 111.1}, "sites": [["Cs", "2a", 0, 0, 0], ["Ag", "4i", 0.2898, 0, 0.0865], ["Sc", "2c", 0, 0, 0.5], ["Sc", "4i", 0.2881, 0, 0.3627], ["Te", "4i", 0.1464, 0, 0.4414], ["Te", "4i", 0.2994, 0, 0.8326], ["Te", "4i", 0.4365, 0, 0.3017]]}}, "values": {"formation_energy_eV_per_atom": -1.141, "energy_above_hull_meV_per_atom": 6, "cohesive_energy_eV_per_atom": 4.04, "band_gap_eV": 0.53, "gap_is_direct": false, "least_direct_gap_eV": 0.87, "density_g_per_cm3": 5.57, "volume_Å3_per_atom": 31.04, "magnetic_order": "none", "formation_energy_with_spin_orbit_eV_per_atom": -1.134, "band_gap_with_spin_orbit_eV": 0.35, "least_direct_gap_with_spin_orbit_eV": 0.75, "dimensions_of_bonding": 3, "is_polar": false, "nearest_neighbours_Å": {"Ag–Te": 2.79, "Sc–Te": 2.87, "Cs–Te": 3.94}, "neighbours": {"Cs": "10 Te (4 at 3.94, 4 at 4.30 and 2 at 4.49 Å) and 2 Cs at 4.21 Å", "Ag": "4 Te (2 at 2.79 and 2 at 2.95 Å), 2 Ag at 2.81 Å and 1 Sc at 2.98 Å [AgTe₄ tetrahedron, angles 91 to 122°]", "Sc1": "6 Te (2 at 2.87 and 4 at 2.93 Å) [ScTe₆ octahedron]", "Sc2": "6 Te (3 at 2.92, 1 at 2.95 and 2 at 2.99 Å) and 1 Ag at 2.98 Å [ScTe₆ octahedron, angles 85 to 97°]", "Te1": "4 Sc (1 at 2.87 and 3 at 2.92 Å) and 1 Cs at 4.49 Å", "Te2": "3 Ag (1 at 2.79 and 2 at 2.95 Å), 2 Sc at 2.99 Å and 2 Cs at 3.94 Å", "Te3": "1 Ag at 2.79 Å, 3 Sc (2 at 2.93 and 1 at 2.95 Å) and 2 Cs at 4.30 Å"}, "lowest_mixture_of_other_formulas": [{"formula": "CsSc5Te8", "space_group": "C2/m", "share_of_atoms": 0.7, "formation_energy_eV_per_atom": -1.49, "structure_is_by_analogy": true}, {"formula": "CsAg5Te3", "space_group": "P4_2/mnm", "share_of_atoms": 0.3, "formation_energy_eV_per_atom": -0.35, "structure_is_from": "the Materials Project"}], "energy_above_that_mixture_meV_per_atom": 6}, "notes_on_the_results": {"notes": ["With a gap as narrow as this crystal's, r²SCAN+rVV10 can put the wrong valley lowest, as it does in Ge.", "Through its 4 Te, Ag shares a face with 1 Sc, edges with 2 Ag, and corners with 2 Ag (Ag–Te–Ag 91°) and 6 Sc. Through its 6 Te, Sc1 shares edges with 6 Sc, and corners with 4 Ag and 2 Sc (Sc–Te–Sc 177°). Through its 6 Te, Sc2 shares a face with 1 Ag, edges with 6 Sc, and corners with 4 Ag and 1 Sc (Sc–Te–Sc 177°). That count leaves out Cs.", "No moments survive from a start with parallel spins.", "The band gap is indirect, from Γ to the zone-boundary point k = (0.5, 0.5, 0). The least direct gap lies at a point near k = (0.27, 0, 0.2). Here k is in the reciprocal axes of the conventional cell."], "on_the_method": {"known_error": "On compounds with a large volume per atom in our tests, it missed measured formation enthalpies by 0.06 eV per atom and volumes by 1.7% on average. Its competing phases and elements may have used any of our builds. Put on one zero, their energies agreed within 0.13 meV per atom in nine of ten, but about one magnetic run in fifty ended in another state."}}, "run_times": {"relaxation_and_ground_state": ["r²SCAN+rVV10 single point, 2 runs (12 atoms, 36 k-points): 16 s and 40 s (spin-polarised) on 4 vCPUs (Intel Xeon).", "r²SCAN+rVV10 single point, 2 runs (12 atoms): 12 s (160 k-points) and 13 s (108 k-points) on 16 vCPUs (Intel Xeon).", "r²SCAN+rVV10 relaxation (12 atoms, 60 k-points, 5 steps): 25 s on 16 vCPUs (Intel Xeon).", "r²SCAN+rVV10 single point with band energies, 3 runs (12 atoms, 60 k-points): from 10 s (bands at 38 k-points) to 40 s (bands at 139 k-points) on 16 vCPUs (Intel Xeon), summing to 60 s.", "r²SCAN+rVV10+SOC single point with band energies, 2 runs (12 atoms, 36 k-points): 18 s (bands at 12 k-points) and 32 s (with a search for the band edges over many further k-points) on 16 vCPUs (Intel Xeon).", "Together these used 46 vCPU-minutes."]}}